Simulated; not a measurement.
{"formula": "NaMnCrF6", "space_group": "P321", "property": "a calculation that gave no result", "of": {"calculation": "magnetocrystalline anisotropy", "settings": {"functional": "r2SCAN", "self-consistent": false}}, "method": {"name": "magnetocrystalline anisotropy, for the crystal as relaxed in r²SCAN+U (U = 1.7 eV on Mn and 1 eV on Cr)", "program": "dft"}, "notes": ["The remaining notes are on the crystal's structure and ground state.", "In our tests on five chlorides and bromides, the gap in r²SCAN with a U was up to 1.5 eV too narrow. We have tested no fluoride, whose gap may be several eV too narrow.", "r²SCAN+U can choose the wrong magnetic order, or give one to a crystal that really has none."], "caution": "The crystal's structure or ground state is in some doubt; see the notes after the results.", "structure": {"cell": {"a": 8.988, "c": 4.983}, "sites": [["Na", "3e", 0.3699, 0, 0], ["Mn", "3f", 0.7014, 0, 0.5], ["Cr", "1a", 0, 0, 0], ["Cr", "2d", "1/3", "2/3", 0.4976], ["F", "6g", 0.097, 0.2011, 0.2214], ["F", "6g", 0.1305, 0.5911, 0.2858], ["F", "6g", 0.2248, 0.4595, 0.708]], "relaxed_in": "r²SCAN+U (U = 1.7 eV on Mn and 1 eV on Cr)", "starting_structure": "a measured one from the Crystallography Open Database"}, "ground_state": {"method": "r²SCAN+U", "program": "dft", "energy_above_hull_meV_per_atom": 0, "magnetic_order": "ferrimagnetic", "kind_of_order_is_decided_in_this_method": false}, "notes_on_the_results": {"notes": ["The anisotropy is not settled, since the spins' response to spin–orbit coupling comes out unstable. An unstable response may be the method's fault, or the calculated collinear order may be no minimum.", "The remaining notes are on the crystal's structure and ground state.", "The magnetic order is undecided, since the lowest states are too close to rank with confidence.", "The gap depends on the order: in r²SCAN+U and on the same k-points, another state, with opposed spins and no net moment, has a gap that is 0.10 eV wider."]}, "run_times": {"this_calculation": ["r²SCAN single point with force-theorem magnetic anisotropy, stopped by an error, 3 runs (27 atoms, 36 k-points, spin-polarised): 65 s to 1.9 min each on 16 vCPUs (AMD EPYC), summing to 4.3 min."]}}